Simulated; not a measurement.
{"formula": "AgGaCr4Se8", "space_group": "F-43m", "property": "refractive index and optical absorption", "method": {"name": "r²SCAN by independent particles, moved to HSE06's gap, without excitons, local fields, phonons or spin–orbit coupling", "program": "dft"}, "notes": ["HSE06 can open a false gap in a magnetic chalcogenide, pnictide or intermetallic compound of V, Cr, Fe, Co or Ni that is really a metal, or make a real gap far too wide: in one of our tests three times the measured one.", "The remaining notes are on the crystal's structure and ground state.", "r²SCAN can choose the wrong magnetic order, or give one to a crystal that really has none."], "caution": "Some of these results are doubtful; see the notes after them.", "structure": {"cell": {"a": 10.648}, "sites": [["Ag", "4a", 0, 0, 0], ["Ga", "4c", 0.25, 0.25, 0.25], ["Cr", "16e", 0.6287, 0.6287, 0.6287], ["Se", "16e", 0.3838, 0.3838, 0.3838], ["Se", "16e", 0.8616, 0.8616, 0.8616]], "relaxed_in": "r²SCAN", "starting_structure": "a guess, made by putting other elements into another crystal's structure, and relaxing or resizing it with learned potentials"}, "values": {"refractive_index_at_589_nm": null, "onset_of_direct_absorption_at_1_per_μm_eV": null}, "ground_state": {"method": "r²SCAN", "program": "dft", "energy_above_hull_meV_per_atom": 0, "magnetic_order": "ferromagnetic"}, "notes_on_the_results": {"notes": ["The unshifted direct gap is under 0.15 eV. The dipoles grow as one over that gap, and a shift doesn't shrink them, so the absorption near the edge can be far too high. So none of the figures in these notes is given as a value.", "Optical spectrum by independent particles, in the DFT code with r²SCAN, without excitons, local fields, phonons or spin–orbit coupling. Every transition is moved up by 0.44 eV, which makes the least direct gap 0.56 eV, as in HSE06. The band gap in HSE06 is 0.48 eV, and without phonons nothing is absorbed between the two.", "The transition across r²SCAN's least direct gap, at Γ, is allowed: its Kane energy 2|p|²/m is 1.43 eV, as a mean over polarisations. That is summed over the 3 transitions within about 0.03 eV of the lowest.", "Averaged over polarisations, absorption reaches 1 per μm (10⁴ cm⁻¹) at 0.60 eV, which is 0.12 eV above the band gap of 0.48 eV, and 10 per μm at 1.83 eV. At 589 nm (2.10 eV) it is 22 per μm.", "Up to 8 eV, the mean ε₂ has peaks of 1.0 at 0.7 eV, 9.0 at 2.3 eV, 11 at 4.2 eV and 8.4 at 5.5 eV.", "With the ions held, the mean permittivity is 10.58 in the static limit, for a long-wave index of 3.25. At 589 nm the refractive index is 3.83. That photon's energy lies above the direct gap, so the index there is the real part of a complex one, and can change fast with the wavelength. The index doesn't rise from 656 nm to 486, where it is 3.99 and 3.48, so it has no Abbe number.", "Sunlight (AM1.5G) offers 66.8 mA/cm² above the band gap of 0.48 eV, of which a film 500 nm thick on a mirror, with no reflection at its front, absorbs 49.2 by direct transitions. With only the radiative loss of a perfect absorber with that gap, the film's efficiency would be 9.8%.", "The shift exceeds the gap that it corrects, so the strength of the absorption near the edge is uncertain. In a magnet one shift for all transitions is crude, and those within an ion's own shell, which colour many such crystals, are missing.", "The remaining notes are on the crystal's structure and ground state.", "The gap depends on the magnetic order: on the k-points of the final runs in r²SCAN, an order with opposed spins at +1.1 meV per Cr has a gap about 0.6 eV wider than the given order's.", "Calculated moments can open a gap as narrow as this crystal's in one that is really a metal, as r²SCAN's do in TaSe₂, though a real gap may also be wider."], "on_the_method": {"known_error": "Our tests don't cover a spectrum that fails its checks."}}, "run_times": {"this_property": ["HSE06 single point with band energies, 2 runs (14 atoms, 3×3×3 k-mesh, spin-polarised): 80 s (bands at 2 k-points) and 90 s (bands at 3 k-points) on 16 vCPUs (AMD EPYC).", "PBEsol+U single point, 6 runs (14 atoms, 2×2×2 k-mesh, spin-polarised): 8 to 17 s each on 4 vCPUs (AMD EPYC), summing to 76 s.", "PBEsol+U search for the lowest filling of the orbitals (14 atoms, 2×2×2 k-mesh, spin-polarised, light settings): 8 s on 4 vCPUs (AMD EPYC).", "HSE06 single point with band energies (14 atoms, 3×3×3 k-mesh, bands at 3 k-points, spin-polarised): 2.2 min on 16 vCPUs (AMD EPYC).", "r²SCAN single point with independent-particle optics, 2 runs (14 atoms, 128 k-points, spin-polarised): 78 s (1 k-point for the optics, 38 empty bands) and 15 min (78 empty bands) on 4 vCPUs (AMD EPYC).", "Together these used 2.5 vCPU-hours."]}}